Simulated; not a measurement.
{"formula": "Mn2(C2H10N2)(C2O4)(HPO4)2·2H2O", "space_group": "P2_1/c", "property": "a calculation that gave no result", "of": {"calculation": "magnetocrystalline anisotropy", "settings": {"functional": "r2SCAN", "self-consistent": false}}, "method": {"name": "magnetocrystalline anisotropy, for the crystal as relaxed in r²SCAN+U+rVV10 (U = 1.7 eV on Mn)", "program": "dft"}, "notes": ["The remaining notes are on the crystal's structure and ground state.", "In our tests on oxides of divalent Mn or Ni, the gap in r²SCAN with a U was mostly too narrow, by up to 1.8 eV.", "r²SCAN+U+rVV10 can choose the wrong magnetic order, or give one to a crystal that really has none."], "structure": {"cell": {"a": 5.314, "b": 8.83, "c": 15.43, "beta": 102.1}, "sites": [["N", "4e", 0.0532, 0.073, 0.1166], ["H", "4e", -0.0007, 0.1839, 0.1022], ["H", "4e", 0.0898, 0.516, 0.3585], ["H", "4e", 0.1638, 0.6217, 0.5573], ["H", "4e", 0.208, 0.079, 0.1705], ["H", "4e", 0.281, 0.0525, 0.0221], ["H", "4e", 0.3392, 0.656, 0.8777], ["H", "4e", 0.4307, 0.1816, 0.4493], ["H", "4e", 0.3661, 0.7325, 0.7922], ["Mn", "4e", 0.2987, 0.5027, 0.1823], ["C", "4e", 0.0948, 0.5566, 0.9865], ["C", "4e", 0.1151, 0.5043, 0.5386], ["P", "4e", 0.1893, 0.2345, 0.3212], ["O", "4e", 0.0398, 0.608, 0.9087], ["O", "4e", 0.098, 0.7032, 0.2068], ["O", "4e", 0.2549, 0.1019, 0.8009], ["O", "4e", 0.2899, 0.5894, 0.0439], ["O", "4e", 0.254, 0.2191, 0.4272], ["O", "4e", 0.3502, 0.1199, 0.2827], ["O", "4e", 0.4712, 0.6965, 0.8484]], "relaxed_in": "r²SCAN+U+rVV10 (U = 1.7 eV on Mn)", "starting_structure": "a measured one from the Crystallography Open Database"}, "ground_state": {"method": "r²SCAN+U+rVV10", "program": "dft", "energy_above_hull_meV_per_atom": 56, "magnetic_order": "antiferromagnetic"}, "notes_on_the_results": {"notes": ["The anisotropy is not settled, since spin–orbit coupling cants the spins or mixes the levels too strongly for second variation to hold. Second variation gives K = 0.0147 MJ/m³, which isn't given as a value. Spin–orbit coupling is added to the collinear state by second variation. In r²SCAN the spin moments within atomic spheres are Mn ±4.19 μB. This calculation leaves out the U, so its moments and gap differ from the ground state's. Without spin–orbit coupling, and on a rough k-mesh, the gap is about 1.9 eV. The finest k-mesh has 64 points, with 724 empty bands and a smearing of 0.05 eV."]}, "run_times": {"this_calculation": ["r²SCAN single point with force-theorem magnetic anisotropy, 2 runs (160 atoms, 8 k-points, spin-polarised): 11 min and 40 min (64-point k-mesh for the non-self-consistent bands) on 16 vCPUs (AMD EPYC).", "pymatgen, Ewald sums of magnetic dipoles: 1 s on 4 vCPUs (Intel Xeon).", "Together these used 13 vCPU-hours."]}}